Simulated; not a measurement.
{"material": "amorphous Ga₅₉Al₂₃W₁₃Sn₅ oxide", "family": "amorphous oxide semiconductors", "design": {"base": "Ga", "second": "W", "second_percent": 13, "third": "Sn", "third_percent": 5, "fourth": "Al", "fourth_percent": 23}, "nominal_atomic_percent": {"Al": 8.46, "Ga": 21.69, "O": 63.24, "Sn": 1.84, "W": 4.78}, "method": "One cell of this glass, which learned potentials quenched from the melt and DFT then relaxed. One cell's values scatter about the glass's. Springs kept the hot anions from pairing. So fast a quench leaves more disorder than a real glass has, and the composition may really crystallise or unmix. VASP then calculated the cells in r²SCAN+rVV10 at one k-point, without spin. A cell counts as relaxed if no force is over 0.15 eV/Å. A learned potential proposes how the ions follow a strain or a field, and directions in which it slides are pinned. That can leave one cell's modulus a fifth too high. The moduli are Voigt's averages, an upper bound. Neighbours are counted within 1.32 times the cation's usual distance to its three nearest anions, and their means are over the cations. The mean bond length averages each kind of bond's median. The formation energy is from the elements' crystals and molecules, whose runs had their own cutoff and k-meshes, with no correction. The electrons' responses are plain r²SCAN's. The spectrum is of independent electrons on a finer mesh, with the empty bands raised by HSE06's shift. Tauc's line is fitted where α is 30,000 to 200,000 per cm, and no gap is given where it ends well below the cells' lowest transitions. The index is at 633 nm, from ε∞ in a finite field, with that spectrum's dispersion.", "check_against_measurements": {"summary": "Against measurements on dense films and bulk glasses of oxides and oxynitrides, this method's mean error, and its root-mean-square error in a change, were: density 1% low and 5% (45 cases); Young's modulus 18% low and 21% (29 cases); index 1% high and 3% (34 cases); dielectric constant κ 3% low and 37% (76 cases); Tauc gap 13% low and 23% (31 cases, and 1 with no value). Over amorphous materials of all sorts, they were 1% high and 2% for 50 bond lengths, and 1% high and 13% for 53 coordination numbers. No formation energy or thermal conductivity was compared.", "properties": {"density": {"bar": "met", "least_change_taken_as_resolved": "12%"}, "Young's modulus": {"bar": "missed, with an error in a change of 21% (23% among films), against a bar of 11% and 64% for predicting no change", "least_change_taken_as_resolved": "26%"}, "refractive index": {"bar": "missed, with an error in a change of 4.1% among films, against a bar of 3.5% and 19% for predicting no change", "least_change_taken_as_resolved": "7%"}, "dielectric constant κ": {"bar": "missed, with an error in a change of 37% (45% among films), against a bar of 15% and 90% for predicting no change", "least_change_taken_as_resolved": "57%"}, "mean bond length": {"bar": "missed, with an error in a change of 2.7% among films, against a bar of 2% and 22% for predicting no change", "least_change_taken_as_resolved": "4%"}, "mean coordination number": {"bar": "missed, with an error in a change of 13% (15% among films), against a bar of 10% and 69% for predicting no change", "least_change_taken_as_resolved": "17%"}}}, "atoms_in_the_cell": {"Al": 8, "Ga": 22, "O": 64, "Sn": 2, "W": 5}, "density_g_per_cm3": 5.13, "youngs_modulus_gpa": 100.704, "mean_coordination": 4.595, "mean_bond_length_angstrom": 1.867, "formation_energy_ev_per_atom": -2.268, "bulk_modulus_gpa": 73.614, "shear_modulus_gpa": 39.585, "failures": [], "structure_from_the_learned_potential": {"cubic_cell_side_angstrom": 10.912, "positions_angstrom": {"Al": [[4.146, 7.79, 2.766], [9.291, 0.085, 2.616], [5.066, 2.29, 1.553], [2.936, 1.002, 5.17], [3.039, 10.724, 10.183], [10.299, 8.697, 0.606], [9.353, 9.752, 5.567], [6.233, 7.576, 7.996]], "Ga": [[8.007, 6.485, 5.436], [7.852, 9.615, 9.791], [5.205, 3.071, 4.741], [8.923, 6.87, 9.378], [0.206, 8.867, 8.179], [3.297, 7.783, 8.449], [0.8, 5.78, 8.076], [2.496, 8.103, 0.524], [9.801, 3.686, 9.624], [2.635, 10.856, 1.949], [7.216, 4.583, 7.972], [5.029, 6.081, 10.851], [10.119, 4.546, 6.156], [1.412, 8.986, 5.69], [7.175, 1.743, 9.674], [2.683, 3.963, 0.108], [10.296, 7.311, 3.985], [2.352, 2.966, 2.976], [4.416, 9.251, 5.833], [4.954, 6.348, 5.237], [2.513, 4.569, 5.897], [4.051, 4.929, 8.311]], "O": [[9.405, 1.841, 2.666], [7.648, 10.609, 2.079], [2.452, 1.079, 3.41], [7.826, 3.961, 3.214], [8.794, 8.205, 10.682], [10.749, 4.124, 8.073], [6.153, 1.799, 0.271], [2.959, 8.994, 9.885], [9.878, 5.471, 10.276], [3.931, 7.102, 1.013], [1.647, 0.278, 0.321], [1.836, 8.349, 7.426], [4.157, 7.97, 4.587], [2.781, 3.648, 7.527], [4.913, 6.819, 9.126], [5.261, 0.854, 2.601], [9.749, 5.559, 4.463], [9.047, 8.022, 5.261], [4.766, 6.122, 3.213], [10.395, 7.142, 8.241], [6.944, 2.206, 5.312], [4.083, 10.894, 0.678], [9.834, 10.285, 4.031], [6.402, 7.015, 6.284], [0.65, 3.422, 3.265], [1.047, 7.862, 4.387], [5.929, 4.754, 4.899], [4.697, 8.623, 7.514], [0.785, 7.594, 0.166], [3.038, 0.73, 8.672], [3.199, 3.611, 4.496], [4.56, 1.562, 5.597], [3.702, 5.858, 6.496], [1.758, 5.043, 1.206], [2.413, 6.091, 8.88], [10.805, 9.737, 6.578], [4.236, 4.517, 10.236], [8.243, 0.018, 6.32], [1.784, 1.694, 6.32], [6.354, 1.115, 8.056], [5.468, 8.953, 2.335], [5.549, 4.068, 7.716], [0.283, 1.261, 8.535], [10.76, 9.65, 9.763], [8.52, 0.43, 9.877], [5.878, 10.251, 5.462], [3.312, 2.746, 1.4], [9.735, 4.626, 1.916], [5.403, 3.437, 2.837], [1.896, 2.943, 9.749], [8.447, 5.155, 6.693], [7.553, 8.715, 8.28], [0.909, 5.388, 6.209], [6.261, 9.88, 10.699], [7.31, 6.208, 8.895], [2.839, 10.187, 5.519], [9.761, 3.058, 5.158], [10.178, 10.363, 1.226], [6.355, 5.522, 1.11], [8.052, 3.287, 9.076], [10.16, 7.502, 2.103], [7.365, 6.526, 3.644], [10.272, 2.51, 10.901], [2.72, 8.993, 2.18]], "Sn": [[0.006, 5.889, 1.059], [10.58, 0.637, 10.457]], "W": [[5.961, 10.439, 1.513], [6.454, 5.154, 2.91], [6.615, 0.773, 6.295], [9.718, 3.464, 3.359], [1.868, 2.019, 8.147]]}}, "structure_relaxed_by_dft": {"cubic_cell_side_angstrom": 10.835, "positions_angstrom": {"Al": [[4.118, 7.762, 2.706], [9.255, 0.04, 2.606], [5.048, 2.257, 1.585], [2.843, 1.075, 5.096], [3.025, 10.712, 10.039], [10.247, 8.575, 0.621], [9.267, 9.67, 5.571], [6.189, 7.544, 7.928]], "Ga": [[7.956, 6.394, 5.416], [7.838, 9.498, 9.735], [5.146, 3.109, 4.759], [8.83, 6.798, 9.295], [0.215, 8.777, 8.113], [3.281, 7.737, 8.345], [0.783, 5.705, 8.074], [2.5, 8.104, 0.48], [9.748, 3.599, 9.581], [2.645, 0.034, 1.915], [7.128, 4.513, 7.943], [5.058, 6.062, 10.729], [10.042, 4.459, 6.16], [1.394, 8.927, 5.599], [7.129, 1.677, 9.631], [2.727, 3.937, 0.071], [10.216, 7.235, 3.975], [2.306, 3.14, 2.868], [4.37, 9.261, 5.76], [4.909, 6.353, 5.189], [2.458, 4.61, 5.817], [4.008, 4.9, 8.221]], "O": [[9.399, 1.779, 2.704], [7.622, 10.552, 2.019], [2.383, 1.187, 3.347], [7.77, 3.928, 3.195], [8.726, 8.088, 10.658], [10.742, 3.959, 8.009], [6.16, 1.715, 0.345], [2.909, 8.982, 9.746], [9.904, 5.395, 10.171], [3.901, 7.043, 0.962], [1.653, 0.328, 0.276], [1.823, 8.237, 7.316], [4.121, 7.963, 4.521], [2.732, 3.665, 7.435], [4.864, 6.804, 9.016], [5.178, 0.8, 2.606], [9.634, 5.473, 4.453], [9.004, 7.932, 5.29], [4.719, 6.091, 3.16], [10.305, 7.061, 8.169], [6.884, 2.276, 5.344], [4.079, 0.003, 0.606], [9.758, 10.117, 4.01], [6.363, 6.973, 6.247], [0.642, 3.468, 3.474], [1.078, 7.743, 4.318], [5.926, 4.78, 4.877], [4.696, 8.637, 7.442], [0.814, 7.471, 0.186], [2.966, 0.827, 8.554], [3.206, 3.692, 4.426], [4.478, 1.581, 5.573], [3.647, 5.899, 6.466], [1.787, 4.837, 1.359], [2.39, 6.035, 8.886], [10.737, 9.687, 6.538], [4.29, 4.469, 10.132], [8.187, 0.05, 6.297], [1.664, 1.76, 6.227], [6.258, 1.063, 8.039], [5.468, 8.868, 2.261], [5.473, 4.014, 7.563], [0.201, 1.23, 8.479], [10.694, 9.519, 9.722], [8.491, 0.387, 9.805], [5.853, 10.225, 5.359], [3.326, 2.694, 1.348], [9.713, 4.49, 1.883], [5.369, 3.43, 2.834], [1.801, 2.997, 9.677], [8.416, 5.134, 6.752], [7.618, 8.549, 8.222], [0.852, 5.394, 6.185], [6.209, 9.793, 10.549], [7.183, 6.105, 8.936], [2.778, 10.179, 5.451], [9.585, 2.971, 5.203], [10.163, 10.238, 1.243], [6.367, 5.515, 1.084], [7.987, 3.226, 9.032], [10.086, 7.385, 2.097], [7.328, 6.52, 3.601], [10.163, 2.445, 0.058], [2.718, 8.984, 2.14]], "Sn": [[0.054, 5.78, 1.085], [10.523, 0.596, 10.401]], "W": [[5.931, 10.378, 1.448], [6.415, 5.146, 2.88], [6.552, 0.8, 6.264], [9.628, 3.414, 3.407], [1.741, 2.086, 8.052]]}}, "run_times": ["melt and quench on the learned potential PET-MAD-S 1.6 (with VASP's single points, to correct its pressure), 6 runs (97 to 101 atoms): 1,583 to 5,340 s each on 16 vCPUs (AMD EPYC, Intel Xeon).", "r²SCAN+rVV10 relaxation in VASP, 6 runs (97 to 101 atoms): 800 to 1,740 s each on 16 vCPUs (AMD EPYC, Intel Xeon).", "r²SCAN response to a field in VASP, 4 runs (97 to 101 atoms): 1,374 to 4,107 s each on 16 vCPUs (AMD EPYC, Intel Xeon).", "r²SCAN+rVV10 force constants in VASP, 4 runs (97 to 101 atoms): 1,014 to 1,884 s each on 16 vCPUs (AMD EPYC, Intel Xeon).", "r²SCAN+rVV10 elastic constants in VASP, 6 runs (97 to 101 atoms): 1,855 to 2,803 s each on 16 vCPUs (AMD EPYC).", "HSE06 levels in VASP, 4 runs (97 to 101 atoms): 244 to 358 s each on 16 vCPUs (AMD EPYC, Intel Xeon).", "r²SCAN optical spectrum in VASP, 4 runs (97 to 101 atoms): 1,705 to 2,801 s each on 16 vCPUs (AMD EPYC, Intel Xeon)."]}